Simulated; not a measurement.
{"formula": "K3Na2SnP3", "space_group": "Cmce", "property": "point defect", "of": {"defect": "Ba on K's site", "site": ["K", "8f", 0, 0.2359, 0.1802]}, "method": {"name": "DD-RSH-CAM supercell at one k-point, with the atoms held where r²SCAN+rVV10 left them after a search in PBEsol, and corrected for its size", "program": "VASP 6.6.1, with our DFT code for the band gap and the permittivities, and pydefect 0.10.1 for the correction", "known_error": "Seventeen donors' levels were 0.19 eV from measured ones on average, but the six deeper than 0.1 eV were 0.4 off and the worst 1.7."}, "notes": ["Charges from +1 to −1 were calculated, in a supercell of 72 atoms whose images lie 10.5 Å apart. There, at one mean-value k-point, away from Γ, VASP relaxed twelve defect structures with PBEsol, and then, with r²SCAN+rVV10, the best at each charge that the defect held. A relaxation stops, often at its first step in the second functional, once it is predicted to gain under 4 meV more in the first or 8 meV in the second, and that gain is counted. One that runs out of steps may have up to 50 meV left. The size correction (after Kumagai and Oba) uses a static permittivity of 8.6 to 13.2 by axis. Of two sites it is on the one that is lowest at a charge of +1, by 0.10 eV in PBEsol. Its other charges were started only there, and on another site its levels may differ.", "Only the nearest neighbours are listed, so longer bonds may be left out.", "The remaining notes are on the crystal's structure and ground state.", "The gap in r²SCAN+rVV10 is typically 20 to 30% too narrow, by our tests."], "caution": "Some of these results are doubtful; see the notes after them.", "structure": {"cell": {"a": 19.827, "b": 6.617, "c": 14.904}, "sites": [["K", "8f", 0, 0.2359, 0.1802], ["K", "16g", 0.1673, 0.228, 0.8239], ["Na", "8d", 0.0808, 0, 0], ["Na", "8d", 0.2446, 0, 0], ["Sn", "8d", 0.4114, 0, 0], ["P", "8f", 0, 0.2043, 0.407], ["P", "16g", 0.1583, 0.2205, 0.604]], "relaxed_in": "r²SCAN+rVV10", "starting_structure": "a calculated one from the Materials Project"}, "values": {"host_band_gap_eV": 2.26, "stable_charges": [1, 0], "further_charges_may_be_stable": true, "transition_levels": [{"charges": "+1/0", "above_valence_band_eV": null, "below_conduction_band_eV": null}]}, "ground_state": {"method": "r²SCAN+rVV10", "program": "our DFT code", "energy_above_hull_meV_per_atom": 0, "magnetic_order": "none"}, "notes_on_the_results": {"notes": ["VASP then ran DD-RSH-CAM on two of the defect's structures and on the perfect cell, with the atoms held. Those are the states that were stable in r²SCAN or might become so, and the hybrid hasn't tested any other charge. The valence-band top is the perfect cell's highest level, moved by r²SCAN's step from its k-point to the true top, and the gap of 2.3 eV is DD-RSH-CAM's by our DFT code. These values leave out spin–orbit coupling, which hardly changes the ground state's gap. DD-RSH-CAM's share of exact exchange falls from 100% at short range to 18% at long range, which is the inverse of the crystal's electronic permittivity, and is half way between at 0.4 Å.", "As the Fermi level rises through the gap, the defect's charge goes from +1 to 0. (+1/0) isn't settled: at a charge of 0, the study in r²SCAN, with self-interaction taken out, traps its electron, and the hybrid binds it less than that study does, and by under 0.6 eV if at all, on a structure from that study. It isn't known whether the defect can turn negative.", "Counting from the valence-band top, the study from r²SCAN+rVV10's energies, in HSE06's gap of 1.8 eV, has (+1/0) at 1.52 eV. That puts (+1/0) 0.31 eV below HSE06's conduction-band bottom. That study's energy at a charge of 0 isn't plain r²SCAN's, whose self-interaction tends to spread a carrier. The trapped electron's energy is taken from its orbital, as calculated in the same structure without that carrier. Not all of that study's levels are settled.", "At a charge of +1, it has 5 P at 3.29 to 3.60 Å, 2 Na at 3.57 Å, 2 Sn at 3.73 Å and 4 K at 3.99 to 4.10 Å, where K had 5 P at 3.35 to 3.75 Å, 2 Na at 3.49 Å, 2 Sn at 3.65 Å and 4 K at 3.91 to 3.96 Å.", "With self-interaction taken out, the study in r²SCAN traps an electron 0.31 eV from the conduction-band bottom, at a charge of 0. Methods can differ by half an eV or more on such a carrier, even on one structure.", "At a charge of −1 the extra electrons spread widely from each of the search's usual starting structures that settled in PBEsol, whose conduction band lies too low. So four distorted starting structures were relaxed again at a k-point where that band lies 0.10 eV higher. None gave a settled structure with those electrons localised in the gap. A DX centre isn't ruled out.", "These further numbers aren't settled. A state at a charge of 0 isn't counted, since a carrier is bound less than in r²SCAN with its self-interaction taken out. If it is counted, then by DD-RSH-CAM's own states, at +1 and 0, (+1/0) lies 0.03 eV inside the conduction band.", "No starting structure put a second electron into the first one's distortion, so a state with two may lie lower than any here, which would deepen its level or add one."]}, "run_times": {"this_property": ["Our DFT code, r²SCAN DFPT permittivity and Born charges with their ground state (36 atoms, 45 k-points, further k-points of its own for the field's response): 3.0 min on 16 vCPUs (Intel Xeon).", "Our DFT code, RPA@r²SCAN dielectric matrix at one q-point with its ground state (36 atoms, 3 k-points, 4,078 empty bands, 100 eV screening cutoff): 8.9 min on 16 vCPUs (Intel Xeon).", "Our DFT code, DD-RSH-CAM single point (36 atoms, 6 k-points): 2.1 min on 32 vCPUs (Intel Xeon).", "Our DFT code, DD-RSH-CAM's screened stand-in single point with band energies (36 atoms, 6 k-points, bands at 2 k-points): 2.5 min on 32 vCPUs (Intel Xeon).", "Our DFT code, r²SCAN single point (36 atoms, 12 k-points): 25 s on 4 vCPUs (AMD EPYC).", "Our DFT code, r²SCAN single point (36 atoms, 48 k-points): 17 s on 16 vCPUs (AMD EPYC).", "Our DFT code, r²SCAN single point with band energies, 3 runs (36 atoms): from 10 s (24 k-points, bands at 4 k-points) to 27 s (12 k-points, bands at 59 k-points) on 16 vCPUs (AMD EPYC), summing to 57 s.", "Our DFT code, HSE06 single point with band energies (36 atoms, 6 k-points, bands at 2 k-points): 2.8 min on 32 vCPUs (Intel Xeon).", "Our DFT code, r²SCAN DFPT Γ-point phonons, permittivity and Born charges with their ground state (36 atoms, 16 k-points, further k-points of its own for the field's response): 3.0 min on 16 vCPUs (AMD EPYC).", "pydefect, finite-size charge corrections, 21 runs: 2 to 4 s each on 4 vCPUs, summing to 52 s.", "Its runs, timed or not, include those on the perfect crystal, and the semilocal search for the defect's structures."]}}